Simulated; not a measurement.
{"series": "on several surfaces: first Sn(NMe₂)₄ binds at X–H and loses NMe₂ as HNMe₂; and in this step the radical OH replaces the grafted group's NMe₂, which leaves as a radical", "what_changes": "the surface", "about": "These values are gathered from the members' own records, and the series may have further members that aren't given here. A pair of members is compared in the methods that have both. The methods disagree on it if two put it in opposite orders, each by more than any stated margin, and it's otherwise too close to tell if one is within that margin. Signs are counted likewise. A percentage is null where the mean size is within the margin. Agreement between methods doesn't show that they're right.", "quantities": [{"quantity": "the reaction energy, in eV", "methods_and_checks": [{"for": ["hydroxylated rutile SnO₂(110), with 4.7 terminal OH and 4.7 bridging OH per nm²"], "about": "Plane-wave PAW DFT on slabs in the DFT code, with no zero-point terms. A learned potential proposed the structures, r²SCAN+rVV10 converged them, and any other method is a single point on those. This sort of step hasn't been checked against measurements. Where 17 of our saddles' energies from the gas were set against experiments, mostly for small molecules on silicon and metals, r²SCAN+rVV10 was off by 0.38 eV on average (70% of their mean size), and too low in 16. On the same structures the error was 0.30 eV (55%) in rev-vdW-DF2, 0.28 eV (51%) in RPBE. RPBE has no dispersion term, so can put a state that dispersion binds, as it does a large adsorbed molecule, far too high. The methods' agreement is therefore also counted without it."}, {"for": ["α-cristobalite SiO₂(101) with 4.9 single silanols per nm²"], "about": "Plane-wave PAW DFT on slabs in the DFT code, with no zero-point terms. A learned potential proposed the structures, r²SCAN+rVV10 converged them, and any other method is a single point on those. This sort of step hasn't been checked against measurements. Where 17 of our saddles' energies from the gas were set against experiments, mostly for small molecules on silicon and metals, r²SCAN+rVV10 was off by 0.38 eV on average (70% of their mean size), and too low in 16. On the same structures the error was 0.30 eV (55%) in rev-vdW-DF2, 0.28 eV (51%) in RPBE. RPBE has no dispersion term, so can put a state that dispersion binds, as it does a large adsorbed molecule, far too high. The methods' agreement is therefore also counted without it. A value “on a cluster” is a hybrid's on the slab, corrected to the named method on a cluster that is cut from it, and so isn't independent of that hybrid's."}], "members": [{"member": "hydroxylated rutile SnO₂(110), with 4.7 terminal OH and 4.7 bridging OH per nm²", "note": "Its own record lists a doubt. It counts from a metastable form of the surface, which other members may not.", "r²SCAN+rVV10": -1.64, "HSE06-D3(BJ)": -1.56, "rev-vdW-DF2": -1.63, "RPBE": -2.01}, {"member": "α-cristobalite SiO₂(101) with 4.9 single silanols per nm²", "note": "Its own record lists a doubt.", "r²SCAN+rVV10": -1.46, "HSE06-D3(BJ)": -1.3, "rev-vdW-DF2": -1.45, "RPBE": -1.75, "ωB97M-V": -1.32}], "agreement": {"margin": 0.03, "all methods but RPBE": {"on_each_member's_sign": {"agree": 2, "disagree": 0}, "on_each_pair's_order": {"agree": 1, "disagree": 0}}, "all methods": {"on_each_member's_sign": {"agree": 2, "disagree": 0}, "on_each_pair's_order": {"agree": 1, "disagree": 0}}, "HSE06-D3(BJ) against r²SCAN+rVV10": {"on_each_member's_sign": {"agree": 2, "disagree": 0}, "on_each_pair's_order": {"agree": 1, "disagree": 0}, "mean_difference": 0.12, "mean_absolute_difference_as_percent_of_the_mean_size": 7.7, "mean_absolute_difference_in_changes_between_members_as_percent_of_their_mean_size": 44.4}, "rev-vdW-DF2 against r²SCAN+rVV10": {"on_each_member's_sign": {"agree": 2, "disagree": 0}, "on_each_pair's_order": {"agree": 1, "disagree": 0}, "mean_difference": 0.01, "mean_absolute_difference_as_percent_of_the_mean_size": 0.6, "mean_absolute_difference_in_changes_between_members_as_percent_of_their_mean_size": 0.0}, "RPBE against r²SCAN+rVV10": {"on_each_member's_sign": {"agree": 2, "disagree": 0}, "on_each_pair's_order": {"agree": 1, "disagree": 0}, "mean_difference": -0.33, "mean_absolute_difference_as_percent_of_the_mean_size": 21.3, "mean_absolute_difference_in_changes_between_members_as_percent_of_their_mean_size": 44.4}}}]}